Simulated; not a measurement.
{"formula": "RbLi2CuSe2", "space_group": "I4/mmm", "property": "refractive index and optical absorption", "method": {"name": "r²SCAN+rVV10 by independent particles, moved to HSE06's gap, without excitons, local fields, phonons or spin–orbit coupling", "program": "dft", "known_error": "In our tests on 54 crystals with direct gaps over 1.2 eV, it missed the refractive index measured below the gap by 3% on average, while Abbe numbers were about a quarter too high, and absorption near the edge was often only half the measured."}, "notes": ["The onsets share the error of HSE06's gap. In our tests on 80 compounds of Cu or Ag, HSE06 missed the measured gap by 0.35 eV on average, and was usually too narrow.", "Coordinates of k are in the reciprocal axes of the conventional cell.", "The remaining notes are on the crystal's structure and ground state.", "r²SCAN+rVV10 puts Cu's and Ag's filled d levels too high, so such a compound's gap is typically 0.6 to 1.1 eV too narrow, and can close."], "caution": "Some of these results are doubtful; see the notes after them.", "structure": {"cell": {"a": 4.604, "c": 13.695}, "sites": [["Rb", "2a", 0, 0, 0], ["Li", "4d", 0, 0.5, 0.25], ["Cu", "2b", 0, 0, 0.5], ["Se", "4e", 0, 0, 0.3383]], "relaxed_in": "r²SCAN+rVV10", "starting_structure": "a calculated one, made by putting other elements into a structure from the Materials Project or the Crystallography Open Database and relaxing it with the learned potential PET-OMat"}, "values": {"refractive_index_at_long_wavelengths": 2.03, "electronic_permittivity": 4.14, "refractive_index_at_589_nm": 2.12, "refractive_index_at_589_nm_by_polarisation": {"across c": 2.04, "along c": 2.28}, "birefringence_at_long_wavelengths": 0.207, "birefringence_at_589_nm": 0.246, "abbe_number": 17, "onset_of_direct_absorption_at_1_per_μm_eV": 4.0, "onset_above_band_gap_eV": 0.73, "onset_of_direct_absorption_at_10_per_μm_eV": 4.19, "direct_absorption_at_589_nm_per_μm": 0, "efficiency_of_an_ideal_solar_cell_0.5_μm_thick_by_direct_absorption_percent": 0.1}, "ground_state": {"method": "r²SCAN+rVV10", "program": "dft", "energy_above_hull_meV_per_atom": 62, "magnetic_order": "none"}, "notes_on_the_results": {"notes": ["Every transition is moved up by 0.75 eV, which makes the least direct gap 3.75 eV, as in HSE06. The band gap in HSE06 is 3.27 eV, and without phonons nothing is absorbed between the two.", "The transition across r²SCAN+rVV10's least direct gap, at the zone-boundary point k = (0, 0, 1), is forbidden or nearly so: its Kane energy 2|p|²/m is under 0.01 eV. The first transition at that point whose mean Kane energy is 1 eV or more lies 1.55 eV higher.", "Some polarisation reaches 1 per μm at 3.91 eV, and at 4.11 eV all of them do, a spread of 0.20 eV. By axis, it is first reached at 4.11 eV across c and 3.91 eV along c.", "Up to 11 eV, the mean ε₂, smoothed by 0.1 eV, has peaks of 8.0 at 6.0 eV and 3.3 at 9.6 eV.", "Spin–orbit coupling, which is left out, narrows the least direct gap by 0.12 eV, and may move the onsets by as much.", "The remaining notes are on the crystal's structure and ground state.", "The crystal's relaxation began in space group I4mm with 6 atoms in the primitive cell, and ended within 0.03 Å of the higher symmetry of space group I4/mmm."]}, "run_times": {"this_property": ["HSE06 single point with band energies (6 atoms, 75 k-points, bands at 6 k-points): 19 s on 16 vCPUs (Intel Xeon).", "r²SCAN+rVV10 single point with independent-particle optics (6 atoms, 147 k-points, 61 bands, k·p interpolation between the k-points): 21 s on 4 vCPUs (AMD EPYC).", "r²SCAN+rVV10 single point with independent-particle optics (6 atoms, 147 k-points, 1 k-point for the optics, 13 empty bands): 27 s on 4 vCPUs (Intel Xeon).", "Together these used 8.3 vCPU-minutes."]}}